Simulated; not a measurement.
{"formula": "K3SbO3", "space_group": "P2_13", "property": "relaxed structure and formation energy", "method": {"name": "r²SCAN", "program": "dft", "known_error": "On oxides and halides in our tests, it missed measured formation enthalpies by 0.07 eV per atom and volumes by 1% on average. Its competing phases and elements may have used one too. Put on one zero, their energies agreed within 0.13 meV per atom in nine of ten, but about one magnetic run in fifty ended in another state."}, "notes": ["A learned potential took the relaxation's first steps, and DFT finished it. No distortion of lower symmetry was looked for, except any that an order of spins or orbitals brings, so the crystal may be unstable against one.", "The values with spin–orbit coupling rest on a further run, with no atom moved. All the others leave it out.", "The hull is built from a list of measured and predicted phases of these elements, in the same method. Most of those were relaxed by a learned potential and then loosely by DFT, which in a few left the potential's cell as it was.", "A label such as K1 counts that element's sites, in the structure's order.", "The formation energy is relative to bcc K, rhombohedral Sb and O₂ molecules.", "The gap in r²SCAN is typically 20 to 30% too narrow, by our tests."], "structure": {"cell": {"a": 8.36}, "sites": [["K", "4a", 0.0238, 0.0238, 0.0238], ["K", "4a", 0.284, 0.284, 0.284], ["K", "4a", 0.7893, 0.7893, 0.7893], ["Sb", "4a", 0.5141, 0.5141, 0.5141], ["O", "12b", 0.0054, 0.2138, 0.4416]], "relaxed_in": "r²SCAN", "before_relaxation": {"source": "a measured one from the Crystallography Open Database", "space_group": "P2_13", "cell": {"a": 8.352}, "sites": [["K", "4a", 0.0256, 0.0256, 0.0256], ["K", "4a", 0.2839, 0.2839, 0.2839], ["K", "4a", 0.789, 0.789, 0.789], ["Sb", "4a", 0.5146, 0.5146, 0.5146], ["O", "12b", 0.0051, 0.2108, 0.4391]]}}, "values": {"formation_energy_eV_per_atom": -1.671, "energy_above_hull_meV_per_atom": 0, "cohesive_energy_eV_per_atom": 3.62, "band_gap_eV": 3.71, "gap_is_direct": true, "least_direct_gap_eV": 3.71, "density_g_per_cm3": 3.26, "volume_Å3_per_atom": 20.87, "magnetic_order": "none", "formation_energy_with_spin_orbit_eV_per_atom": -1.667, "band_gap_with_spin_orbit_eV": 3.7, "least_direct_gap_with_spin_orbit_eV": 3.7, "dimensions_of_bonding": 3, "is_polar": false, "nearest_neighbours_Å": {"Sb–O": 1.94, "K–O": 2.62}, "neighbours": {"K1": "3 O at 2.62 Å [KO₃, with angles of 92°]", "K2": "6 O (3 at 2.74 and 3 at 2.95 Å)", "K3": "6 O (3 at 2.77 and 3 at 2.90 Å)", "Sb": "3 O at 1.94 Å [SbO₃ trigonal pyramid]", "O": "1 Sb at 1.94 Å and 5 K at 2.62 to 2.95 Å"}, "shortest_distances_of_other_pairs_Å": {"K–Sb": 3.33, "K–K": 3.4}, "lowest_mixture_of_other_formulas": [{"formula": "K5SbO5", "space_group": "C2/c", "share_of_atoms": 0.471, "formation_energy_eV_per_atom": -1.63, "structure_is_by_analogy": true}, {"formula": "K4Sb2O5", "space_group": "Pnma", "share_of_atoms": 0.471, "formation_energy_eV_per_atom": -1.679, "structure_is_from": "the Materials Project"}, {"formula": "K3Sb", "space_group": "P6_3/mmc", "share_of_atoms": 0.057, "formation_energy_eV_per_atom": -0.558, "structure_is_from": "the Materials Project"}], "energy_above_that_mixture_meV_per_atom": -79}, "measured": ["Measured at an unlisted temperature: a = 8.352 Å (Emmerling and Röhr, Acta Crystallographica C, 2001; COD 2012246). The relaxed volume is 0.3% larger. In the measured cell, the relaxed fractional coordinates put every atom within 0.04 Å of its measured place.", "Measured: volume 20.81 Å³/atom (293 K, diffraction)."], "notes_on_the_results": {"notes": ["An estimate puts this formula's other structure higher. It rests on a stored DFT result in the DFT code's r²SCAN+rVV10, shifted by a fit to the scale of the DFT code's r²SCAN. Only the shift depends on a structure that a learned potential relaxed. The nearest is in space group I-43m, and is estimated to lie about 20 meV per atom higher.", "The relaxed crystal is itself among the listed phases, one from the Materials Project, and the Materials Project or the COD lists a sample in its space group.", "No moments survive from a start with parallel spins.", "The band gap is direct, at a point near k = (0.47, 0.47, 0.4). Here k is in the reciprocal axes of the conventional cell."]}, "run_times": {"relaxation_and_ground_state": ["r²SCAN single point, 2 runs (28 atoms, 3×3×3 k-mesh): 20 s and 26 s (spin-polarised) on 4 vCPUs (AMD EPYC).", "r²SCAN single point (28 atoms, 5×5×5 k-mesh): 13 s on 16 vCPUs (AMD EPYC).", "r²SCAN relaxation (28 atoms, 3×3×3 k-mesh, 5 steps): 14 s on 16 vCPUs (AMD EPYC).", "r²SCAN single point with band energies, 2 runs (28 atoms, 3×3×3 k-mesh): 16 s (bands at 13 k-points) and 24 s (bands at 31 k-points) on 16 vCPUs (AMD EPYC).", "r²SCAN+SOC single point with band energies (28 atoms, 3×3×3 k-mesh, bands at 10 k-points): 29 s on 16 vCPUs (AMD EPYC).", "Together these used 29 vCPU-minutes."]}}